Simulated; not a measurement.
{"formula": "La5Ga4SnSb10", "space_group": "P1", "property": "orbital make-up of the electronic states", "method": {"name": "r²SCAN+rVV10, with Löwdin's projections of the states", "program": "our DFT code", "known_error": "In our tests on 61 crystals, our DFT code and VASP agreed within 0.05 eV on a centre and 1 point on a share nine times in ten, but another choice of orbitals often changes a share by 10 to 60% of itself, and typically moves a centre by 0.1 eV, or by 0.3 for an early metal's d and 0.7 for a metal's p."}, "notes": ["Our DFT code projects the states on free atoms' orbitals, made orthogonal by Löwdin's method, and our own script averages over energy, so counts and shares are approximate.", "A shell's centre is the mean energy of the middle 80% of its filled states, over all its element's atoms, and its marks are the means around their 10% and 90% points. Its count includes its share of the bonds, so a formally empty shell has one too.", "Energies are from the Fermi level, and states are counted down to −12 eV, or −17 for La 5d, Ga 4s, Ga 4p, Sn 5s, Sn 5p, Sb 5s and Sb 5p. A shell may have gaps between its marks, so its centre is a mean and needn't be a level. Weight in a distant band can pull a mark far out, and the centre too.", "Densities of states are of both spins, and are converged to about 5%, except beside narrow peaks and in dips. Those at the Fermi level are averaged over about 0.1 eV, so beside a steep edge they take in its tail.", "The rest of the states lies in shells that aren't named, such as most elements' outer s, or in no orbital, as between the atoms. Most metals' empty p shells aren't projected on, so their neighbours' counts and shares take in part of that weight.", "The d shell of La is wide enough to take in part of the neighbours' states, so its weight in the filled states and at the Fermi level can be too high.", "The f shell of La is empty in the free atom, so its count is mixed in from other states, and its weight in the filled states and at the Fermi level depends much on the projection.", "These states are calculated without spin–orbit coupling, which would split Sb 5p and Sn 5p."], "values": {"filled_shells": {"La 5d": {"electrons_per_atom": 2.1, "centre_eV": -2.58, "lower_mark_eV": null, "upper_mark_eV": -1.0}, "La 4f": {"electrons_per_atom": 0.2, "centre_eV": -1.57, "lower_mark_eV": -5.0, "upper_mark_eV": -0.4}, "Ga 4s": {"electrons_per_atom": 1.2, "centre_eV": -6.32, "lower_mark_eV": -10.1, "upper_mark_eV": -2.3}, "Ga 4p": {"electrons_per_atom": 1.9, "centre_eV": null, "lower_mark_eV": null, "upper_mark_eV": -0.9}, "Sn 5s": {"electrons_per_atom": 1.4, "centre_eV": -7.62, "lower_mark_eV": -10.7, "upper_mark_eV": -3.2}, "Sn 5p": {"electrons_per_atom": 2.4, "centre_eV": null, "lower_mark_eV": null, "upper_mark_eV": -1.2}, "Sb 5s": {"electrons_per_atom": 1.6, "centre_eV": -9.13, "lower_mark_eV": -10.8, "upper_mark_eV": -5.3}, "Sb 5p": {"electrons_per_atom": 3.4, "centre_eV": -2.46, "lower_mark_eV": -5.5, "upper_mark_eV": -0.9}}, "states_at_the_fermi_level_per_eV_per_atom": 0.14, "mean_states_per_eV_per_atom_in_ranges_from_the_fermi_level": {"−1.5 to 0 eV": 0.52, "−0.3 to 0 eV": 0.15, "0 to 0.3 eV": 0.12, "0 to 1.5 eV": 0.39}, "shares_at_the_fermi_level_percent": {"Sb 5p": 58, "La 5d": 14, "Sb 5s": 7, "Ga 4p": 7, "La 4f": 7, "Sn 5p": 1, "Ga 4s": 1, "the rest": 3}, "states_at_the_fermi_level_per_eV_per_atom_of_its_element": {"La 5d": 0.079, "La 4f": 0.041, "Ga 4s": 0.01, "Ga 4p": 0.051, "Sn 5s": 0.008, "Sn 5p": 0.042, "Sb 5s": 0.021, "Sb 5p": 0.16}}, "structure": {"cell": {"a": 4.414, "b": 11.735, "c": 22.008, "alpha": 100.82, "beta": 90, "gamma": 89.97}, "sites": [["La", "1a", 0, 0, 0], ["La", "1a", -0.0001, 0.005, 0.8001], ["La", "1a", 0.4899, 0.4443, 0.7435], ["La", "1a", 0.4915, 0.4489, 0.9451], ["La", "1a", 0.4961, 0.4497, 0.1427], ["La", "1a", 0.4974, 0.4436, 0.5395], ["La", "1a", 0.5009, 0.4484, 0.3395], ["La", "1a", 0.99, -0.0002, 0.3945], ["La", "1a", 0.9921, 0.0052, 0.5962], ["La", "1a", 0.9961, 0.9986, 0.1972], ["Ga", "1a", 0.2446, 0.7241, 0.1988], ["Ga", "1a", 0.2444, 0.7243, 0.3945], ["Ga", "1a", 0.2446, 0.7242, 0.0038], ["Ga", "1a", 0.2443, 0.7245, 0.6095], ["Ga", "1a", 0.2446, 0.7242, 0.8167], ["Ga", "1a", 0.7446, 0.7243, 0.1412], ["Ga", "1a", 0.7443, 0.7244, 0.3371], ["Ga", "1a", 0.7447, 0.7243, 0.9464], ["Sn", "1a", 0.7444, 0.7246, 0.5373], ["Sn", "1a", 0.7449, 0.7245, 0.7442], ["Sb", "1a", -0.0011, 0.5415, 0.6508], ["Sb", "1a", 0.0025, 0.5431, 0.449], ["Sb", "1a", 0.4873, 0.9062, 0.4855], ["Sb", "1a", 0.4902, 0.9075, 0.6877], ["Sb", "1a", 0.4941, 0.8982, 0.2865], ["Sb", "1a", 0.4979, 0.8985, 0.0879], ["Sb", "1a", 0.4971, 0.2238, 0.021], ["Sb", "1a", 0.4968, 0.2253, 0.8215], ["Sb", "1a", 0.5011, 0.903, 0.8899], ["Sb", "1a", 0.4963, 0.2231, 0.2191], ["Sb", "1a", 0.494, 0.2253, 0.6196], ["Sb", "1a", 0.4939, 0.2233, 0.4179], ["Sb", "1a", 0.9953, 0.2237, 0.5182], ["Sb", "1a", 0.9969, 0.2248, 0.3186], ["Sb", "1a", 0.9929, 0.224, 0.7203], ["Sb", "1a", 0.9964, 0.2251, 0.1205], ["Sb", "1a", 0.9947, 0.2252, 0.9218], ["Sb", "1a", 0.9894, 0.5453, 0.854], ["Sb", "1a", 0.9941, 0.5498, 0.0533], ["Sb", "1a", 0.9975, 0.5505, 0.252]], "relaxed_in": "r²SCAN+rVV10", "starting_structure": "a calculated one from the Materials Project"}, "ground_state": {"method": "r²SCAN+rVV10", "program": "our DFT code", "energy_above_hull_meV_per_atom": 17, "magnetic_order": "none"}, "notes_on_the_results": {"notes": ["Part of Ga 4p lies far down, among the s bands, which pull its lower mark down to −9.5 eV, and can pull its centre too, which comes out at −3.67 eV, so neither is given as a value.", "Part of Sn 5p lies far down, among the s bands, which pull its lower mark down to −8.8 eV, and can pull its centre too, which comes out at −3.55 eV, so neither is given as a value.", "Part of La 5d lies far down, among the s bands, which pull its lower mark down to −8.2 eV, so that isn't given as a value.", "Within 1.5 eV of the Fermi level the density of states, per eV and atom and averaged over about 0.1 eV, is highest (1.10) at −1.35 eV. It stays above half of that from −2.88 to −0.88 eV, which reaches beyond those 1.5 eV. Within 1.5 eV of the Fermi level it is lowest (0.11) at +0.20 eV."]}, "run_times": {"this_property": ["Our DFT code, r²SCAN+rVV10 single point with density of states (40 atoms, 72 k-points, 270-point k-mesh for the density of states): 22 min on 16 vCPUs (AMD EPYC)."]}}